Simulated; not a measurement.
{"material": "amorphous La₀.₈Dy₀.₂O₁.₅ on GaN", "family": "amorphous insulators on GaN and silicon carbide", "design": {"channel": "GaN", "host": "La", "guest": "Dy", "share": 0.2, "nitrogen": 0}, "what": "one periodic stack of amorphous La₀.₈Dy₀.₂O₁.₅ and GaN(0001), with two interfaces", "formula": "Dy8Ga120La32H18N120O69", "method": "Quenched from the melt with the learned potential PET-MAD, and partly relaxed in r²SCAN (our DFT code) with the channel's inner planes held. The barriers use this stack's line-up, HSE06 edges for the channel, and dielectric-dependent PBE0 edges for the vibrating glass. The channel is two mirrored halves, whose backs are capped with hydrogen and face each other across a gap.", "check_against_measurements": {"summary": "Barriers for holes were compared with 18 photoemission values from three groups, mostly of simple oxides on GaN. A change of insulator within one group's values was 0.63 eV off, against 1.03 eV for predicting no change, but among the metal oxides alone it was hardly better than predicting no change. Barriers for electrons failed the same check (1.6 eV off, no better than no change), and oxynitrides, the interface's own dipole and the other properties are unchecked.", "properties": {"barrier for holes": {"bar": "missed, with an error in a change of 0.63 eV, where 0.5 was allowed and predicting no change gives 1.03", "least_change_taken_as_resolved": "0.65 eV"}}, "failed": {"barrier for electrons": "an error in a change of 1.63 eV, against a bar of 0.50 and 1.60 for predicting no change"}}, "known_limit": "Against 12 measured cases on GaN and SiC, ten of this method's conduction edges were within about 0.8 eV, as often high as low. MgO's was about 3 eV too low, and that of an oxide of Al and Ti 1.5 eV too high. So a change in the barrier for electrons between insulators was no better than predicting none. Where our DFT code holds a lanthanide's 4f shell in the core, it uses pslibrary's PAW files with an added f projector. That projector was set by agreement with VASP, so a repeat in VASP isn't wholly independent.", "caveats": ["The learned potential treated Dy as Y. DFT has Dy with its 4f shell in the core, so the edges leave out any 4f levels.", "By our own rule, a cell is partly crystallised if its cations' strongest Bragg peak is over half a perfect crystal's. Glassy ones have 0.15 to 0.4 of it, and some lie between.", "The hybrid's gaps of these glasses can miss those of real films by about 2 eV either way. Silica's is 9.9 eV against a measured 8.9 (Afanas'ev and Stesmans, 2000), and MgO's barriers on GaN are 2.3 eV for holes and 0.1 for electrons, against a measured 1.2 and 2.8 (Supardan and colleagues, 2019)."], "against_photoemission": "This very pair wasn't compared. In the check's La₂O₃ on GaN, the barrier for holes is 0.97 eV below one group's measured value. This design may miss by another amount.", "quench_ps": 13.8, "partly_crystallised": false, "strongest_bragg_peak_of_the_cations": 0.49, "barriers_ev": {"electrons": 2.215, "holes": -0.377}, "r2scan_gap_at_one_k_point_ev": 1.524, "largest_force_left_ev_angstrom": 0.478, "structure_from_learned_potential": {"lattice_angstrom": [[9.567, 5.524, 0.0], [-9.567, 5.524, 0.0], [0.0, 0.0, 49.265]], "sites_fractional": [["Ga", 0.9993, 0.4976, 0.5731], ["Ga", 0.171, 0.8308, 0.5703], ["Ga", 0.9852, 0.9785, 0.5684], ["Ga", 0.1683, 0.3332, 0.5687], ["Ga", 0.3324, 0.663, 0.5717], ["Ga", 0.3306, 0.162, 0.5719], ["Ga", 0.4967, 0.4991, 0.5685], ["Ga", 0.6677, 0.8341, 0.5602], ["Ga", 0.5105, 0.9991, 0.571], ["Ga", 0.6659, 0.3352, 0.5696], ["Ga", 0.8351, 0.6653, 0.5608], ["Ga", 0.84, 0.1669, 0.5726], ["N", 0.166, 0.6621, 0.5579], ["N", 0.3397, 0.9996, 0.5581], ["N", 0.1588, 0.1553, 0.5583], ["N", 0.333, 0.5003, 0.5557], ["N", 0.4974, 0.8281, 0.556], ["N", 0.4956, 0.3299, 0.5571], ["N", 0.668, 0.6659, 0.5547], ["N", 0.833, 0.002, 0.5552], ["N", 0.6731, 0.1693, 0.5579], ["N", 0.8357, 0.4984, 0.5561], ["N", 0.0051, 0.8278, 0.5543], ["N", 0.0004, 0.3339, 0.5573], ["Ga", 0.166, 0.6653, 0.5178], ["Ga", 0.3345, 0.0006, 0.5178], ["Ga", 0.1668, 0.1659, 0.5176], ["Ga", 0.3326, 0.5005, 0.5166], ["Ga", 0.4962, 0.8325, 0.5159], ["Ga", 0.4989, 0.3319, 0.5171], ["Ga", 0.6651, 0.6647, 0.5143], ["Ga", 0.8359, 0.0038, 0.5155], ["Ga", 0.6679, 0.1666, 0.5177], ["Ga", 0.8344, 0.497, 0.516], ["Ga", 0.0032, 0.8348, 0.515], ["Ga", 0.9999, 0.3338, 0.5176], ["N", 0.0, 0.5, 0.5038], ["N", 0.1667, 0.8333, 0.5038], ["N", 0.0, 0.0, 0.5038], ["N", 0.1667, 0.3333, 0.5038], ["N", 0.3333, 0.6667, 0.5038], ["N", 0.3333, 0.1667, 0.5038], ["N", 0.5, 0.5, 0.5038], ["N", 0.6667, 0.8333, 0.5038], ["N", 0.5, 0.0, 0.5038], ["N", 0.6667, 0.3333, 0.5038], ["N", 0.8333, 0.6667, 0.5038], ["N", 0.8333, 0.1667, 0.5038], ["Ga", 0.0, 0.5, 0.4641], ["Ga", 0.1667, 0.8333, 0.4641], ["Ga", 0.0, 0.0, 0.4641], ["Ga", 0.1667, 0.3333, 0.4641], ["Ga", 0.3333, 0.6667, 0.4641], ["Ga", 0.3333, 0.1667, 0.4641], ["Ga", 0.5, 0.5, 0.4641], ["Ga", 0.6667, 0.8333, 0.4641], ["Ga", 0.5, 0.0, 0.4641], ["Ga", 0.6667, 0.3333, 0.4641], ["Ga", 0.8333, 0.6667, 0.4641], ["Ga", 0.8333, 0.1667, 0.4641], ["N", 0.1667, 0.6667, 0.4511], ["N", 0.3333, 1.0, 0.4511], ["N", 0.1667, 0.1667, 0.4511], ["N", 0.3333, 0.5, 0.4511], ["N", 0.5, 0.8333, 0.4511], ["N", 0.5, 0.3333, 0.4511], ["N", 0.6667, 0.6667, 0.4511], ["N", 0.8333, 1.0, 0.4511], ["N", 0.6667, 0.1667, 0.4511], ["N", 0.8333, 0.5, 0.4511], ["N", 0.0, 0.8333, 0.4511], ["N", 1.0, 0.3333, 0.4511], ["Ga", 0.1667, 0.6667, 0.4114], ["Ga", 0.3333, 1.0, 0.4114], ["Ga", 0.1667, 0.1667, 0.4114], ["Ga", 0.3333, 0.5, 0.4114], ["Ga", 0.5, 0.8333, 0.4114], ["Ga", 0.5, 0.3333, 0.4114], ["Ga", 0.6667, 0.6667, 0.4114], ["Ga", 0.8333, 1.0, 0.4114], ["Ga", 0.6667, 0.1667, 0.4114], ["Ga", 0.8333, 0.5, 0.4114], ["Ga", 0.0, 0.8333, 0.4114], ["Ga", 1.0, 0.3333, 0.4114], ["N", 0.0, 0.5, 0.3984], ["N", 0.1667, 0.8333, 0.3984], ["N", 0.0, 0.0, 0.3984], ["N", 0.1667, 0.3333, 0.3984], ["N", 0.3333, 0.6667, 0.3984], ["N", 0.3333, 0.1667, 0.3984], ["N", 0.5, 0.5, 0.3984], ["N", 0.6667, 0.8333, 0.3984], ["N", 0.5, 0.0, 0.3984], ["N", 0.6667, 0.3333, 0.3984], ["N", 0.8333, 0.6667, 0.3984], ["N", 0.8333, 0.1667, 0.3984], ["Ga", 0.0, 0.5, 0.3586], ["Ga", 0.1667, 0.8333, 0.3586], ["Ga", 0.0, 0.0, 0.3586], ["Ga", 0.1667, 0.3333, 0.3586], ["Ga", 0.3333, 0.6667, 0.3586], ["Ga", 0.3333, 0.1667, 0.3586], ["Ga", 0.5, 0.5, 0.3586], ["Ga", 0.6667, 0.8333, 0.3586], ["Ga", 0.5, 0.0, 0.3586], ["Ga", 0.6667, 0.3333, 0.3586], ["Ga", 0.8333, 0.6667, 0.3586], ["Ga", 0.8333, 0.1667, 0.3586], ["N", 0.1667, 0.6667, 0.3457], ["N", 0.3333, 1.0, 0.3457], ["N", 0.1667, 0.1667, 0.3457], ["N", 0.3333, 0.5, 0.3457], ["N", 0.5, 0.8333, 0.3457], ["N", 0.5, 0.3333, 0.3457], ["N", 0.6667, 0.6667, 0.3457], ["N", 0.8333, 1.0, 0.3457], ["N", 0.6667, 0.1667, 0.3457], ["N", 0.8333, 0.5, 0.3457], ["N", 0.0, 0.8333, 0.3457], ["N", 1.0, 0.3333, 0.3457], ["H", 0.3333, 1.0, 0.325], ["H", 0.1667, 0.1667, 0.325], ["H", 0.3333, 0.5, 0.325], ["H", 0.5, 0.8333, 0.325], ["H", 0.6667, 0.6667, 0.325], ["H", 0.6667, 0.1667, 0.325], ["H", 0.8333, 0.5, 0.325], ["H", 0.0, 0.8333, 0.325], ["H", 1.0, 0.3333, 0.325], ["Ga", 0.0009, 0.4962, 0.9999], ["Ga", 0.1619, 0.8233, 0.9997], ["Ga", 0.0041, 0.0018, 0.9988], ["Ga", 0.168, 0.3353, 0.9969], ["Ga", 0.3414, 0.6704, 0.0002], ["Ga", 0.332, 0.1648, 0.9977], ["Ga", 0.5018, 0.4998, 0.9985], ["Ga", 0.6749, 0.8348, 0.998], ["Ga", 0.4971, 0.9982, 0.0096], ["Ga", 0.6634, 0.3337, 0.0082], ["Ga", 0.8349, 0.6689, 0.0078], ["Ga", 0.829, 0.1651, 0.9974], ["N", 0.1681, 0.6616, 0.0133], ["N", 0.3278, 0.9959, 0.0129], ["N", 0.17, 0.1695, 0.0121], ["N", 0.337, 0.5012, 0.0122], ["N", 0.5098, 0.8371, 0.0141], ["N", 0.4956, 0.3304, 0.0133], ["N", 0.6665, 0.6666, 0.0133], ["N", 0.8364, 0.0026, 0.0119], ["N", 0.6659, 0.1679, 0.0143], ["N", 0.8334, 0.4995, 0.0137], ["N", 0.002, 0.834, 0.014], ["N", 0.997, 0.3282, 0.0119], ["Ga", 0.1673, 0.666, 0.0527], ["Ga", 0.3298, 0.0, 0.0535], ["Ga", 0.1667, 0.1679, 0.0518], ["Ga", 0.3326, 0.4991, 0.052], ["Ga", 0.5011, 0.8307, 0.0539], ["Ga", 0.4964, 0.3329, 0.0535], ["Ga", 0.6643, 0.6667, 0.0534], ["Ga", 0.8341, 0.0005, 0.0518], ["Ga", 0.6695, 0.167, 0.0549], ["Ga", 0.8357, 0.5006, 0.0547], ["Ga", 0.0023, 0.8362, 0.0538], ["Ga", 0.0005, 0.3319, 0.0518], ["N", 0.0, 0.5, 0.0657], ["N", 0.1667, 0.8333, 0.0657], ["N", 0.0, 0.0, 0.0657], ["N", 0.1667, 0.3333, 0.0657], ["N", 0.3333, 0.6667, 0.0657], ["N", 0.3333, 0.1667, 0.0657], ["N", 0.5, 0.5, 0.0657], ["N", 0.6667, 0.8333, 0.0657], ["N", 0.5, 0.0, 0.0657], ["N", 0.6667, 0.3333, 0.0657], ["N", 0.8333, 0.6667, 0.0657], ["N", 0.8333, 0.1667, 0.0657], ["Ga", 0.0, 0.5, 0.1054], ["Ga", 0.1667, 0.8333, 0.1054], ["Ga", 0.0, 0.0, 0.1054], ["Ga", 0.1667, 0.3333, 0.1054], ["Ga", 0.3333, 0.6667, 0.1054], ["Ga", 0.3333, 0.1667, 0.1054], ["Ga", 0.5, 0.5, 0.1054], ["Ga", 0.6667, 0.8333, 0.1054], ["Ga", 0.5, 0.0, 0.1054], ["Ga", 0.6667, 0.3333, 0.1054], ["Ga", 0.8333, 0.6667, 0.1054], ["Ga", 0.8333, 0.1667, 0.1054], ["N", 0.1667, 0.6667, 0.1184], ["N", 0.3333, 1.0, 0.1184], ["N", 0.1667, 0.1667, 0.1184], ["N", 0.3333, 0.5, 0.1184], ["N", 0.5, 0.8333, 0.1184], ["N", 0.5, 0.3333, 0.1184], ["N", 0.6667, 0.6667, 0.1184], ["N", 0.8333, 1.0, 0.1184], ["N", 0.6667, 0.1667, 0.1184], ["N", 0.8333, 0.5, 0.1184], ["N", 0.0, 0.8333, 0.1184], ["N", 1.0, 0.3333, 0.1184], ["Ga", 0.1667, 0.6667, 0.1582], ["Ga", 0.3333, 1.0, 0.1582], ["Ga", 0.1667, 0.1667, 0.1582], ["Ga", 0.3333, 0.5, 0.1582], ["Ga", 0.5, 0.8333, 0.1582], ["Ga", 0.5, 0.3333, 0.1582], ["Ga", 0.6667, 0.6667, 0.1582], ["Ga", 0.8333, 1.0, 0.1582], ["Ga", 0.6667, 0.1667, 0.1582], ["Ga", 0.8333, 0.5, 0.1582], ["Ga", 0.0, 0.8333, 0.1582], ["Ga", 1.0, 0.3333, 0.1582], ["N", 0.0, 0.5, 0.1711], ["N", 0.1667, 0.8333, 0.1711], ["N", 0.0, 0.0, 0.1711], ["N", 0.1667, 0.3333, 0.1711], ["N", 0.3333, 0.6667, 0.1711], ["N", 0.3333, 0.1667, 0.1711], ["N", 0.5, 0.5, 0.1711], ["N", 0.6667, 0.8333, 0.1711], ["N", 0.5, 0.0, 0.1711], ["N", 0.6667, 0.3333, 0.1711], ["N", 0.8333, 0.6667, 0.1711], ["N", 0.8333, 0.1667, 0.1711], ["Ga", 0.0, 0.5, 0.2109], ["Ga", 0.1667, 0.8333, 0.2109], ["Ga", 0.0, 0.0, 0.2109], ["Ga", 0.1667, 0.3333, 0.2109], ["Ga", 0.3333, 0.6667, 0.2109], ["Ga", 0.3333, 0.1667, 0.2109], ["Ga", 0.5, 0.5, 0.2109], ["Ga", 0.6667, 0.8333, 0.2109], ["Ga", 0.5, 0.0, 0.2109], ["Ga", 0.6667, 0.3333, 0.2109], ["Ga", 0.8333, 0.6667, 0.2109], ["Ga", 0.8333, 0.1667, 0.2109], ["N", 0.1667, 0.6667, 0.2239], ["N", 0.3333, 1.0, 0.2239], ["N", 0.1667, 0.1667, 0.2239], ["N", 0.3333, 0.5, 0.2239], ["N", 0.5, 0.8333, 0.2239], ["N", 0.5, 0.3333, 0.2239], ["N", 0.6667, 0.6667, 0.2239], ["N", 0.8333, 1.0, 0.2239], ["N", 0.6667, 0.1667, 0.2239], ["N", 0.8333, 0.5, 0.2239], ["N", 0.0, 0.8333, 0.2239], ["N", 1.0, 0.3333, 0.2239], ["H", 0.3333, 1.0, 0.2446], ["H", 0.1667, 0.1667, 0.2446], ["H", 0.3333, 0.5, 0.2446], ["H", 0.5, 0.8333, 0.2446], ["H", 0.6667, 0.6667, 0.2446], ["H", 0.6667, 0.1667, 0.2446], ["H", 0.8333, 0.5, 0.2446], ["H", 0.0, 0.8333, 0.2446], ["H", 1.0, 0.3333, 0.2446], ["O", 0.5027, 0.3611, 0.6864], ["La", 0.9009, 0.0707, 0.8092], ["O", 0.919, 0.901, 0.6026], ["La", 0.0777, 0.1165, 0.6249], ["O", 0.5627, 0.1513, 0.8807], ["La", 0.1771, 0.4858, 0.6355], ["O", 0.1501, 0.1298, 0.9137], ["O", 0.3239, 0.1596, 0.6103], ["O", 0.5339, 0.4925, 0.9628], ["O", 0.9221, 0.0869, 0.8626], ["O", 0.1883, 0.3422, 0.6056], ["O", 0.1867, 0.9654, 0.7701], ["La", 0.1467, 0.9037, 0.8172], ["O", 0.7834, 0.5424, 0.7253], ["O", 0.1591, 0.8354, 0.6072], ["O", 0.0032, 0.5602, 0.9068], ["La", 0.7202, 0.862, 0.8722], ["La", 0.949, 0.7204, 0.6316], ["O", 0.1222, 0.0958, 0.8192], ["O", 0.5638, 0.193, 0.6472], ["O", 0.194, 0.5053, 0.7124], ["La", 0.2868, 0.3494, 0.6985], ["O", 0.3442, 0.1564, 0.9607], ["O", 0.7221, 0.8532, 0.8244], ["O", 0.0263, 0.9375, 0.6577], ["La", 0.1947, 0.4764, 0.7607], ["O", 0.1812, 0.3935, 0.8654], ["O", 0.4719, 0.777, 0.8621], ["Dy", 0.4072, 0.5406, 0.8649], ["O", 0.9672, 0.4609, 0.7587], ["O", 0.0466, 0.6894, 0.6709], ["O", 0.3925, 0.5625, 0.6591], ["O", 0.5915, 0.2238, 0.742], ["La", 0.5696, 0.4223, 0.7547], ["Dy", 0.1312, 0.901, 0.693], ["La", 0.6815, 0.8528, 0.746], ["O", 0.7715, 0.1481, 0.9619], ["O", 0.0179, 0.992, 0.9625], ["La", 0.5155, 0.3784, 0.6342], ["O", 0.6769, 0.9542, 0.9108], ["Dy", 0.8354, 0.3838, 0.9311], ["La", 0.9025, 0.0333, 0.6885], ["O", 0.0331, 0.2448, 0.7704], ["O", 0.3171, 0.7119, 0.7755], ["O", 0.4714, 0.5845, 0.9103], ["O", 0.8486, 0.8142, 0.9082], ["La", 0.9507, 0.3218, 0.8664], ["O", 0.9295, 0.7056, 0.8052], ["La", 0.7915, 0.209, 0.7584], ["La", 0.8776, 0.469, 0.8065], ["La", 0.5752, 0.7379, 0.6296], ["O", 0.3765, 0.7225, 0.9647], ["O", 0.6843, 0.3742, 0.6058], ["La", 0.3475, 0.905, 0.754], ["O", 0.3216, 0.8815, 0.9203], ["O", 0.6568, 0.4271, 0.7994], ["O", 0.681, 0.8297, 0.9611], ["Dy", 0.6621, 0.6537, 0.9318], ["O", 0.5113, 0.6215, 0.7185], ["O", 0.3491, 0.9832, 0.6811], ["O", 0.8258, 0.3391, 0.6747], ["O", 0.5209, 0.5397, 0.6041], ["La", 0.9769, 0.5232, 0.707], ["O", 0.9755, 0.4935, 0.9636], ["O", 0.3607, 0.9186, 0.8248], ["O", 0.8758, 0.2663, 0.8178], ["O", 0.1383, 0.7987, 0.9635], ["La", 0.3677, 0.9831, 0.632], ["O", 0.7094, 0.6189, 0.6455], ["La", 0.9319, 0.7532, 0.7554], ["O", 0.1799, 0.3542, 0.9602], ["O", 0.9828, 0.4905, 0.6109], ["La", 0.3879, 0.9352, 0.8732], ["Dy", 0.6828, 0.6386, 0.8143], ["O", 0.8661, 0.8345, 0.7127], ["La", 0.9249, 0.6834, 0.8816], ["O", 0.5379, 0.9812, 0.6071], ["Dy", 0.783, 0.2841, 0.631], ["La", 0.5458, 0.9363, 0.9434], ["La", 0.3411, 0.3522, 0.9315], ["La", 0.5774, 0.1936, 0.6936], ["O", 0.8693, 0.1666, 0.6096], ["O", 0.8611, 0.4791, 0.8542], ["O", 0.6487, 0.8345, 0.6724], ["La", 0.1829, 0.6421, 0.9376], ["O", 0.1413, 0.9015, 0.8668], ["O", 0.81, 0.0906, 0.7232], ["O", 0.1289, 0.769, 0.7275], ["O", 0.3166, 0.3403, 0.7473], ["La", 0.4091, 0.7229, 0.695], ["Dy", 0.1297, 0.1227, 0.7568], ["La", 0.1653, 0.1582, 0.8659], ["O", 0.1046, 0.2563, 0.6627], ["O", 0.1319, 0.1011, 0.7117], ["La", 0.4841, 0.8037, 0.8126], ["O", 0.3431, 0.6705, 0.6091], ["O", 0.9146, 0.9475, 0.7675], ["La", 0.9124, 0.0716, 0.9303], ["O", 0.6601, 0.9897, 0.7801], ["O", 0.3952, 0.3342, 0.8778], ["O", 0.7137, 0.4811, 0.9135], ["O", 0.4609, 0.5805, 0.8207], ["Dy", 0.1859, 0.9805, 0.9382], ["O", 0.6824, 0.6606, 0.7686], ["La", 0.613, 0.3667, 0.8705], ["O", 0.9088, 0.2639, 0.9112], ["O", 0.5, 0.8894, 0.7259], ["O", 0.6867, 0.6235, 0.8605], ["La", 0.6859, 0.6283, 0.692]]}, "structure_after_r2scan": {"lattice_angstrom": [[9.567, 5.524, 0.0], [-9.567, 5.524, 0.0], [0.0, 0.0, 49.265]], "sites_fractional": [["Ga", 0.9983, 0.5026, 0.5725], ["Ga", 0.1689, 0.8329, 0.5699], ["Ga", 0.9827, 0.9784, 0.5671], ["Ga", 0.1674, 0.3366, 0.5695], ["Ga", 0.3326, 0.668, 0.5723], ["Ga", 0.3288, 0.1636, 0.5726], ["Ga", 0.4947, 0.5001, 0.5694], ["Ga", 0.6758, 0.8384, 0.5637], ["Ga", 0.5151, 0.0073, 0.5711], ["Ga", 0.6668, 0.3406, 0.5707], ["Ga", 0.8367, 0.6802, 0.5648], ["Ga", 0.8422, 0.1713, 0.5715], ["N", 0.1671, 0.6659, 0.5573], ["N", 0.3409, 0.002, 0.5583], ["N", 0.1573, 0.1573, 0.5585], ["N", 0.332, 0.5034, 0.5561], ["N", 0.5039, 0.8339, 0.5574], ["N", 0.4947, 0.3315, 0.5574], ["N", 0.6647, 0.6666, 0.5549], ["N", 0.8342, 0.0071, 0.5542], ["N", 0.6762, 0.1765, 0.5574], ["N", 0.8337, 0.5085, 0.5573], ["N", 0.0079, 0.8321, 0.5531], ["N", 0.0015, 0.339, 0.5569], ["Ga", 0.1662, 0.6658, 0.5179], ["Ga", 0.3347, 0.0009, 0.5182], ["Ga", 0.1665, 0.1662, 0.5181], ["Ga", 0.3326, 0.501, 0.5172], ["Ga", 0.498, 0.8329, 0.5171], ["Ga", 0.4988, 0.3322, 0.5178], ["Ga", 0.6654, 0.6652, 0.5153], ["Ga", 0.8345, 0.003, 0.5154], ["Ga", 0.6685, 0.168, 0.5179], ["Ga", 0.8341, 0.4996, 0.5173], ["Ga", 0.0023, 0.8337, 0.5148], ["Ga", 0.0001, 0.3343, 0.5177], ["N", 0.0, 0.5, 0.5038], ["N", 0.1667, 0.8333, 0.5038], ["N", 0.0, 0.0, 0.5038], ["N", 0.1667, 0.3333, 0.5038], ["N", 0.3333, 0.6667, 0.5038], ["N", 0.3333, 0.1667, 0.5038], ["N", 0.5, 0.5, 0.5038], ["N", 0.6667, 0.8333, 0.5038], ["N", 0.5, 0.0, 0.5038], ["N", 0.6667, 0.3333, 0.5038], ["N", 0.8333, 0.6667, 0.5038], ["N", 0.8333, 0.1667, 0.5038], ["Ga", 0.0, 0.5, 0.4641], ["Ga", 0.1667, 0.8333, 0.4641], ["Ga", 0.0, 0.0, 0.4641], ["Ga", 0.1667, 0.3333, 0.4641], ["Ga", 0.3333, 0.6667, 0.4641], ["Ga", 0.3333, 0.1667, 0.4641], ["Ga", 0.5, 0.5, 0.4641], ["Ga", 0.6667, 0.8333, 0.4641], ["Ga", 0.5, 0.0, 0.4641], ["Ga", 0.6667, 0.3333, 0.4641], ["Ga", 0.8333, 0.6667, 0.4641], ["Ga", 0.8333, 0.1667, 0.4641], ["N", 0.1667, 0.6667, 0.4511], ["N", 0.3333, 1.0, 0.4511], ["N", 0.1667, 0.1667, 0.4511], ["N", 0.3333, 0.5, 0.4511], ["N", 0.5, 0.8333, 0.4511], ["N", 0.5, 0.3333, 0.4511], ["N", 0.6667, 0.6667, 0.4511], ["N", 0.8333, 1.0, 0.4511], ["N", 0.6667, 0.1667, 0.4511], ["N", 0.8333, 0.5, 0.4511], ["N", 0.0, 0.8333, 0.4511], ["N", 1.0, 0.3333, 0.4511], ["Ga", 0.1667, 0.6667, 0.4114], ["Ga", 0.3333, 1.0, 0.4114], ["Ga", 0.1667, 0.1667, 0.4114], ["Ga", 0.3333, 0.5, 0.4114], ["Ga", 0.5, 0.8333, 0.4114], ["Ga", 0.5, 0.3333, 0.4114], ["Ga", 0.6667, 0.6667, 0.4114], ["Ga", 0.8333, 1.0, 0.4114], ["Ga", 0.6667, 0.1667, 0.4114], ["Ga", 0.8333, 0.5, 0.4114], ["Ga", 0.0, 0.8333, 0.4114], ["Ga", 1.0, 0.3333, 0.4114], ["N", 0.0, 0.5, 0.3984], ["N", 0.1667, 0.8333, 0.3984], ["N", 0.0, 0.0, 0.3984], ["N", 0.1667, 0.3333, 0.3984], ["N", 0.3333, 0.6667, 0.3984], ["N", 0.3333, 0.1667, 0.3984], ["N", 0.5, 0.5, 0.3984], ["N", 0.6667, 0.8333, 0.3984], ["N", 0.5, 0.0, 0.3984], ["N", 0.6667, 0.3333, 0.3984], ["N", 0.8333, 0.6667, 0.3984], ["N", 0.8333, 0.1667, 0.3984], ["Ga", 0.0, 0.5, 0.3586], ["Ga", 0.1667, 0.8333, 0.3586], ["Ga", 0.0, 0.0, 0.3586], ["Ga", 0.1667, 0.3333, 0.3586], ["Ga", 0.3333, 0.6667, 0.3586], ["Ga", 0.3333, 0.1667, 0.3586], ["Ga", 0.5, 0.5, 0.3586], ["Ga", 0.6667, 0.8333, 0.3586], ["Ga", 0.5, 0.0, 0.3586], ["Ga", 0.6667, 0.3333, 0.3586], ["Ga", 0.8333, 0.6667, 0.3586], ["Ga", 0.8333, 0.1667, 0.3586], ["N", 0.1667, 0.6667, 0.3457], ["N", 0.3333, 1.0, 0.3457], ["N", 0.1667, 0.1667, 0.3457], ["N", 0.3333, 0.5, 0.3457], ["N", 0.5, 0.8333, 0.3457], ["N", 0.5, 0.3333, 0.3457], ["N", 0.6667, 0.6667, 0.3457], ["N", 0.8333, 1.0, 0.3457], ["N", 0.6667, 0.1667, 0.3457], ["N", 0.8333, 0.5, 0.3457], ["N", 0.0, 0.8333, 0.3457], ["N", 1.0, 0.3333, 0.3457], ["H", 0.3333, 1.0, 0.325], ["H", 0.1667, 0.1667, 0.325], ["H", 0.3333, 0.5, 0.325], ["H", 0.5, 0.8333, 0.325], ["H", 0.6667, 0.6667, 0.325], ["H", 0.6667, 0.1667, 0.325], ["H", 0.8333, 0.5, 0.325], ["H", 0.0, 0.8333, 0.325], ["H", 1.0, 0.3333, 0.325], ["Ga", 0.0003, 0.4966, 0.9988], ["Ga", 0.1609, 0.8236, 0.9991], ["Ga", 0.0027, 0.003, 0.9983], ["Ga", 0.1689, 0.3372, 0.9962], ["Ga", 0.3403, 0.6719, 0.9996], ["Ga", 0.331, 0.1649, 0.9972], ["Ga", 0.5026, 0.5018, 0.9977], ["Ga", 0.6737, 0.8363, 0.9975], ["Ga", 0.4976, 0.9986, 0.0085], ["Ga", 0.6626, 0.3343, 0.0069], ["Ga", 0.8349, 0.6701, 0.0065], ["Ga", 0.8277, 0.1645, 0.9972], ["N", 0.1666, 0.6618, 0.0131], ["N", 0.3281, 0.9963, 0.0127], ["N", 0.1699, 0.1707, 0.0119], ["N", 0.3379, 0.5034, 0.012], ["N", 0.5089, 0.8374, 0.0142], ["N", 0.4951, 0.3312, 0.013], ["N", 0.6669, 0.6678, 0.0132], ["N", 0.8356, 0.003, 0.0122], ["N", 0.6653, 0.1691, 0.0145], ["N", 0.833, 0.5002, 0.0134], ["N", 0.0015, 0.8352, 0.0138], ["N", 0.9968, 0.329, 0.0116], ["Ga", 0.167, 0.6659, 0.0522], ["Ga", 0.3299, 0.9999, 0.0529], ["Ga", 0.1667, 0.1681, 0.0513], ["Ga", 0.3328, 0.4995, 0.0515], ["Ga", 0.5012, 0.8311, 0.0535], ["Ga", 0.4964, 0.333, 0.0529], ["Ga", 0.6645, 0.6669, 0.0529], ["Ga", 0.8339, 0.0004, 0.0515], ["Ga", 0.6691, 0.1672, 0.0543], ["Ga", 0.8356, 0.5007, 0.054], ["Ga", 0.0019, 0.8361, 0.0532], ["Ga", 0.0005, 0.332, 0.0513], ["N", 0.0, 0.5, 0.0657], ["N", 0.1667, 0.8333, 0.0657], ["N", 0.0, 0.0, 0.0657], ["N", 0.1667, 0.3333, 0.0657], ["N", 0.3333, 0.6667, 0.0657], ["N", 0.3333, 0.1667, 0.0657], ["N", 0.5, 0.5, 0.0657], ["N", 0.6667, 0.8333, 0.0657], ["N", 0.5, 0.0, 0.0657], ["N", 0.6667, 0.3333, 0.0657], ["N", 0.8333, 0.6667, 0.0657], ["N", 0.8333, 0.1667, 0.0657], ["Ga", 0.0, 0.5, 0.1054], ["Ga", 0.1667, 0.8333, 0.1054], ["Ga", 0.0, 0.0, 0.1054], ["Ga", 0.1667, 0.3333, 0.1054], ["Ga", 0.3333, 0.6667, 0.1054], ["Ga", 0.3333, 0.1667, 0.1054], ["Ga", 0.5, 0.5, 0.1054], ["Ga", 0.6667, 0.8333, 0.1054], ["Ga", 0.5, 0.0, 0.1054], ["Ga", 0.6667, 0.3333, 0.1054], ["Ga", 0.8333, 0.6667, 0.1054], ["Ga", 0.8333, 0.1667, 0.1054], ["N", 0.1667, 0.6667, 0.1184], ["N", 0.3333, 1.0, 0.1184], ["N", 0.1667, 0.1667, 0.1184], ["N", 0.3333, 0.5, 0.1184], ["N", 0.5, 0.8333, 0.1184], ["N", 0.5, 0.3333, 0.1184], ["N", 0.6667, 0.6667, 0.1184], ["N", 0.8333, 1.0, 0.1184], ["N", 0.6667, 0.1667, 0.1184], ["N", 0.8333, 0.5, 0.1184], ["N", 0.0, 0.8333, 0.1184], ["N", 1.0, 0.3333, 0.1184], ["Ga", 0.1667, 0.6667, 0.1582], ["Ga", 0.3333, 1.0, 0.1582], ["Ga", 0.1667, 0.1667, 0.1582], ["Ga", 0.3333, 0.5, 0.1582], ["Ga", 0.5, 0.8333, 0.1582], ["Ga", 0.5, 0.3333, 0.1582], ["Ga", 0.6667, 0.6667, 0.1582], ["Ga", 0.8333, 1.0, 0.1582], ["Ga", 0.6667, 0.1667, 0.1582], ["Ga", 0.8333, 0.5, 0.1582], ["Ga", 0.0, 0.8333, 0.1582], ["Ga", 1.0, 0.3333, 0.1582], ["N", 0.0, 0.5, 0.1711], ["N", 0.1667, 0.8333, 0.1711], ["N", 0.0, 0.0, 0.1711], ["N", 0.1667, 0.3333, 0.1711], ["N", 0.3333, 0.6667, 0.1711], ["N", 0.3333, 0.1667, 0.1711], ["N", 0.5, 0.5, 0.1711], ["N", 0.6667, 0.8333, 0.1711], ["N", 0.5, 0.0, 0.1711], ["N", 0.6667, 0.3333, 0.1711], ["N", 0.8333, 0.6667, 0.1711], ["N", 0.8333, 0.1667, 0.1711], ["Ga", 0.0, 0.5, 0.2109], ["Ga", 0.1667, 0.8333, 0.2109], ["Ga", 0.0, 0.0, 0.2109], ["Ga", 0.1667, 0.3333, 0.2109], ["Ga", 0.3333, 0.6667, 0.2109], ["Ga", 0.3333, 0.1667, 0.2109], ["Ga", 0.5, 0.5, 0.2109], ["Ga", 0.6667, 0.8333, 0.2109], ["Ga", 0.5, 0.0, 0.2109], ["Ga", 0.6667, 0.3333, 0.2109], ["Ga", 0.8333, 0.6667, 0.2109], ["Ga", 0.8333, 0.1667, 0.2109], ["N", 0.1667, 0.6667, 0.2239], ["N", 0.3333, 1.0, 0.2239], ["N", 0.1667, 0.1667, 0.2239], ["N", 0.3333, 0.5, 0.2239], ["N", 0.5, 0.8333, 0.2239], ["N", 0.5, 0.3333, 0.2239], ["N", 0.6667, 0.6667, 0.2239], ["N", 0.8333, 1.0, 0.2239], ["N", 0.6667, 0.1667, 0.2239], ["N", 0.8333, 0.5, 0.2239], ["N", 0.0, 0.8333, 0.2239], ["N", 1.0, 0.3333, 0.2239], ["H", 0.3333, 1.0, 0.2446], ["H", 0.1667, 0.1667, 0.2446], ["H", 0.3333, 0.5, 0.2446], ["H", 0.5, 0.8333, 0.2446], ["H", 0.6667, 0.6667, 0.2446], ["H", 0.6667, 0.1667, 0.2446], ["H", 0.8333, 0.5, 0.2446], ["H", 0.0, 0.8333, 0.2446], ["H", 1.0, 0.3333, 0.2446], ["O", 0.4743, 0.3683, 0.6858], ["La", 0.8956, 0.0757, 0.8082], ["O", 0.876, 0.8611, 0.5964], ["La", 0.0618, 0.11, 0.6244], ["O", 0.5436, 0.1561, 0.8795], ["La", 0.1541, 0.4824, 0.6358], ["O", 0.148, 0.1347, 0.9139], ["O", 0.3139, 0.1565, 0.6103], ["O", 0.5407, 0.4965, 0.9624], ["O", 0.9141, 0.0895, 0.8633], ["O", 0.1799, 0.3423, 0.6062], ["O", 0.1959, 0.9845, 0.7684], ["La", 0.133, 0.9078, 0.8135], ["O", 0.7489, 0.5351, 0.7245], ["O", 0.1391, 0.838, 0.6059], ["O", 0.9966, 0.5678, 0.9067], ["La", 0.7092, 0.8634, 0.8704], ["La", 0.927, 0.7009, 0.6312], ["O", 0.1137, 0.1014, 0.8194], ["O", 0.5334, 0.1731, 0.6501], ["O", 0.1614, 0.5031, 0.711], ["La", 0.2627, 0.3486, 0.6966], ["O", 0.3423, 0.1535, 0.9605], ["O", 0.7086, 0.8572, 0.8227], ["O", 0.0061, 0.9244, 0.6554], ["La", 0.1916, 0.491, 0.758], ["O", 0.1697, 0.3957, 0.866], ["O", 0.4546, 0.7786, 0.8623], ["Dy", 0.3905, 0.543, 0.8657], ["O", 0.9556, 0.4688, 0.7587], ["O", 0.0328, 0.6722, 0.6681], ["O", 0.372, 0.5738, 0.6605], ["O", 0.5695, 0.2097, 0.744], ["La", 0.5492, 0.4144, 0.754], ["Dy", 0.1163, 0.8948, 0.6903], ["La", 0.6431, 0.8493, 0.7453], ["O", 0.7607, 0.1404, 0.9627], ["O", 0.0137, 0.9958, 0.9622], ["La", 0.5048, 0.3687, 0.6364], ["O", 0.6699, 0.9483, 0.9107], ["Dy", 0.8302, 0.3982, 0.9294], ["La", 0.8725, 0.0347, 0.6877], ["O", 0.026, 0.2519, 0.7688], ["O", 0.3408, 0.7278, 0.7718], ["O", 0.4615, 0.5895, 0.9109], ["O", 0.8479, 0.8235, 0.9075], ["La", 0.938, 0.323, 0.8653], ["O", 0.9115, 0.7081, 0.8049], ["La", 0.7976, 0.22, 0.7591], ["La", 0.8662, 0.474, 0.8052], ["La", 0.5565, 0.7324, 0.6311], ["O", 0.3704, 0.7325, 0.965], ["O", 0.6735, 0.3577, 0.6075], ["La", 0.4021, 0.9725, 0.7623], ["O", 0.312, 0.8842, 0.9194], ["O", 0.6438, 0.4286, 0.7997], ["O", 0.6752, 0.8283, 0.9611], ["Dy", 0.6584, 0.663, 0.9305], ["O", 0.478, 0.6461, 0.7189], ["O", 0.3232, 0.9359, 0.6778], ["O", 0.7963, 0.2828, 0.6734], ["O", 0.5106, 0.5327, 0.605], ["La", 0.946, 0.5166, 0.706], ["O", 0.9714, 0.4934, 0.9629], ["O", 0.3483, 0.9207, 0.8212], ["O", 0.8684, 0.2719, 0.8174], ["O", 0.1296, 0.7997, 0.9634], ["La", 0.3498, 0.9686, 0.6307], ["O", 0.693, 0.6151, 0.6476], ["La", 0.9011, 0.7529, 0.7526], ["O", 0.1856, 0.362, 0.96], ["O", 0.9813, 0.497, 0.6095], ["La", 0.3733, 0.9389, 0.8708], ["Dy", 0.6727, 0.6404, 0.8131], ["O", 0.8113, 0.8342, 0.714], ["La", 0.9189, 0.6921, 0.8795], ["O", 0.5533, 0.0149, 0.6076], ["Dy", 0.7353, 0.2276, 0.6306], ["La", 0.5406, 0.9426, 0.9421], ["La", 0.3443, 0.355, 0.9302], ["La", 0.573, 0.1434, 0.696], ["O", 0.8673, 0.1546, 0.608], ["O", 0.8516, 0.4815, 0.8537], ["O", 0.6335, 0.8665, 0.6693], ["La", 0.1803, 0.646, 0.9361], ["O", 0.1354, 0.9073, 0.8644], ["O", 0.7739, 0.096, 0.7213], ["O", 0.0604, 0.7462, 0.7226], ["O", 0.3014, 0.3438, 0.7453], ["La", 0.3615, 0.7346, 0.6952], ["Dy", 0.1193, 0.1252, 0.7542], ["La", 0.1574, 0.1602, 0.8653], ["O", 0.0886, 0.2486, 0.6605], ["O", 0.1097, 0.0894, 0.7101], ["La", 0.4693, 0.7957, 0.812], ["O", 0.3339, 0.6846, 0.6093], ["O", 0.9025, 0.9578, 0.7673], ["La", 0.9083, 0.075, 0.9283], ["O", 0.6282, 0.9992, 0.7794], ["O", 0.3873, 0.3436, 0.8787], ["O", 0.7041, 0.4893, 0.9124], ["O", 0.4513, 0.5781, 0.8229], ["Dy", 0.1792, 0.9812, 0.9375], ["O", 0.6548, 0.6582, 0.7682], ["La", 0.605, 0.3745, 0.8686], ["O", 0.8894, 0.2641, 0.9106], ["O", 0.4767, 0.9228, 0.7228], ["O", 0.6904, 0.6371, 0.86], ["La", 0.6432, 0.6248, 0.6928]]}, "definitions": "The barrier for holes is the channel's valence edge less the insulator's, and that for electrons is the insulator's conduction edge less the channel's. By our own rule, the glass's valence edge passes over one filled level for every 20 anions, which in oxides usually puts it 0.2 to 0.7 eV under the highest, and with nitrogen can put it further. Its conduction edge passes over up to as many empty levels that are spread over fewer than ten atoms.", "run_times": ["r²SCAN and HSE06 on the channel's crystal in our DFT code (4 atoms): 11 s on 16 vCPUs (Intel Xeon).", "melt, quench and vibrations of the glass with PET-MAD, 6 runs (90 atoms): 1,246 to 1,771 s each on 4 vCPUs (AMD EPYC).", "r²SCAN relaxation of the glass in our DFT code, 6 runs (90 atoms): 284 to 1,079 s each on 16 vCPUs (Intel Xeon).", "levels of the glass in our DFT code, once with HSE06 and twice with dielectric-dependent PBE0, 6 runs (90 atoms): 351 to 621 s each on 16 vCPUs (Intel Xeon).", "melt and quench of the insulator on the channel with PET-MAD, 10 runs (277 atoms): 611 to 4,599 s each on 16 vCPUs (AMD EPYC, Intel Xeon).", "r²SCAN relaxation of the stack in our DFT code, 10 runs (367 atoms): 597 to 1,580 s each on 16 vCPUs (Intel Xeon)."]}